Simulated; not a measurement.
{"formula": "LiBr", "space_group": "Fm-3m", "property": "relaxed structure and ground state", "method": {"name": "LAK", "program": "VASP 6.6.1", "in_general": "The crystal is relaxed with density functional theory in VASP, a plane-wave PAW code, using LAK, a meta-GGA functional, with spin. DFT starts from a learned potential's guess (PET-MAD or PET-OMat) where that lies near the starting structure, and from the starting structure too where the guess goes far. A few collinear magnetic orders are tried wherever a moment survives, and the relaxation keeps the starting symmetry unless such an order lowers it. All this is at 0 K, for perfectly ordered crystals, without zero-point energy, spin–orbit coupling, a Hubbard U or long-range dispersion forces. VASP gives the energies, forces and stresses, and our own optimiser moves the atoms and the cell, with the stress corrected for the finite cutoff."}, "values": {"volume_Å3_per_atom": 21.0, "density_g_per_cm3": 3.43, "formation_energy_eV_per_atom": -1.718, "band_gap_eV": 6.2, "least_direct_gap_eV": 6.2, "magnetic_order": "none"}, "structure": {"cell": {"a": 5.518}, "sites": [["Li", "4a", 0, 0, 0], ["Br", "4b", 0.5, 0.5, 0.5]], "relaxed_in": "LAK", "starting_structure": "a measured one from the Crystallography Open Database", "before_relaxation": {"space_group": "Fm-3m", "cell": {"a": 5.501}, "sites": [["Li", "4a", 0, 0, 0], ["Br", "4b", 0.5, 0.5, 0.5]]}}, "measured": ["Measured at an unlisted temperature: a = 5.501 Å (Wyckoff, Crystal Structures, volume 1, 1963; COD 9008664). The relaxed volume is 0.9% larger."], "notes_on_the_results": {"notes": ["Relaxed LiBr: space group Fm-3m, 2 atoms in the primitive cell, 21.00 Å³ per atom, 3.43 g/cm³", "Neighbours: Li has 6 Br at 2.76 Å [LiBr₆ octahedron]. Br has 6 Li at 2.76 Å. The shortest Li–Li distance is 3.90 Å.", "Formation energy: −1.718 eV per atom, from bcc Li (space group Im-3m) and solid Br₂ (space group Cmce).", "Magnetism: no moments survive from a start with parallel spins.", "Band gap (LAK): 6.20 eV, direct, at Γ."]}, "run_times": {"this_calculation": ["VASP, LAK single point, 2 runs (2 atoms): 20 s (5×5×5 k-mesh, spin-polarised, light settings) and 22 s (8×8×8 k-mesh) on 4 vCPUs (AMD EPYC).", "The learned potential PET-OMat, finite-difference Hessian to precondition DFT's relaxation (2 atoms): 10 s on 4 vCPUs (AMD EPYC).", "VASP, LAK relaxation (2 atoms, 5×5×5 k-mesh, 3 steps): 53 s on 4 vCPUs (AMD EPYC).", "VASP, LAK single point with band energies (2 atoms, 6×6×6 k-mesh, bands at 77 k-points): 68 s on 4 vCPUs (AMD EPYC).", "Together these used 12 vCPU-minutes."]}}